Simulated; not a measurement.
{"title": "A matched pair for the selective deposition of Ru: Ru(EtCp)₂, with Hacac as the inhibitor, on Ru(0001) and on ZrO₂", "precursor": "Ru(EtCp)₂ [bis(ethylcyclopentadienyl)ruthenium]", "inhibitor": "Hacac [acetylacetone (enol)]", "co-reactant": "H₂ [hydrogen]", "series": ["Selective deposition: Ru(EtCp)₂ [bis(ethylcyclopentadienyl)ruthenium], after each inhibitor, on two surfaces. The first is bare Ru(0001), and the second is hydroxylated monoclinic ZrO₂(-111), with 4.5 bridging OH per nm²", "Selective deposition: Ru(EtCp)₂ [bis(ethylcyclopentadienyl)ruthenium], after Hacac [acetylacetone (enol)], on two surfaces. The first is bare Ru(0001), and the second is each member in turn"], "method": "Plane-wave PAW DFT, on periodic slabs. Learned potentials quenched any glass and proposed the poses and paths, and r²SCAN+rVV10 refined the lowest, so it gives the structures, bond lengths and charges. The other functionals' energies are single points on those structures, with hybrids only where the slab has a gap. A lower pose or path may exist, and only a few sorts of first reaction were searched. On a layer those were up to three sorts at what is left of the surface, and one attack on the inhibitor.", "known_errors": "Such calculations failed our test of whether they predict a measured selectivity. A kinetic rule, which we fixed beforehand, turned their energies into a call of growth on one surface, on the other, or with no selectivity. It was right for 22 of 50 published cases (44%), where always saying “no selectivity” is right for 25. Of the 25 selective cases it got 6 and had 3 backwards, and it called 9 of the other 25 selective. Where all the functionals agreed it was right for 19 of 38. On 24 further cases it got 11, as does that same guess. This tests the slabs, the energies and that rule together, and says nothing of any one energy's accuracy. The simpler comparisons of rates that are given here weren't tested themselves, and neither they nor the methods' agreement should be read as a forecast of whether or where a film grows. Each surface is one small, ideal patch, which is taken to stay as it is. A rate is that of the most reactive site that was found, however scarce, so a face with few such sites can seem as reactive as one with many. Steps, grain boundaries, dirt, later reactions, the precursor's decomposition in the gas and the growth of nuclei are left out, so a ratio of first steps' rates isn't a film's selectivity. This method's transition states missed our check against measurements: r²SCAN+rVV10 put 18 of 19, mostly of small molecules on silicon and metals, lower against the gas than experiments do, and was off by 0.38 eV on average (76% of their mean size, or 3.7 decades in a rate at 250 °C), and rev-vdW-DF2 by 0.30 eV (59%). A second check judged r²SCAN+rVV10's mean errors by pass marks that we fixed beforehand. Its measurements are mostly of small molecules, and its desorptions mostly of weakly bound ones, near 200 K. The 55 free-energy barriers to desorption from metals were 22% off, mostly too high, which passes, but is no better than guessing one value for all (rev-vdW-DF2 was 30% off, mostly too low, and misses). Without Au and Ag r²SCAN+rVV10's error is 32%, which would miss. The 31 on bare oxides and graphite were 18% off, which passes (rev-vdW-DF2 was 29% off, and misses). The 20 prefactors of desorption were 1.5 decades off, mostly too high, which only just passes, but is no better than guessing one value for all. The 16 free-energy barriers to a first reaction on metals were 26% off, mostly too low, which misses (rev-vdW-DF2 was 26% off, mostly too low, and misses). The 14 free-energy barriers to a layer's decomposition on metals were 51% off, mostly too high, which misses, and is no better than guessing one value for all (rev-vdW-DF2 was 50% off, and misses). The worst was four times too high, in a perfect layer that left its fragments no free site, and 3 more layers gave no value. The 10 chances that a precursor reacts at a collision were 4.2 decades off, too high in 8, which misses, and is no better than guessing one value for all (rev-vdW-DF2 was 4.0 decades off, too high in 8, and misses). About half of those references are our estimates from the dose that saturates a face, whereas the calculation is for its best site. The 12 chances that H₂ or CH₄ reacts at a collision with a metal were 1.6 decades off, too high in 12, which passes (rev-vdW-DF2 was 1.0 decades off, too high in 10, and passes). The 43 full layers' densities were 27% off, which misses. On metals the outcome was right for 42 of 43 molecules that react on heating, and 18 of 27 that leave whole, which misses. Another 5 of its slowest cases hadn't ended. No rate was checked for a precursor of Mo, Ru or Hf, on a native oxide, or for any precursor on a layer.", "definitions": "Energies are electronic ones, in eV, with no zero-point term. A binding energy, a top and a reaction energy count from the surface and the molecule apart, and are negative where they lie lower. A reaction's top is its highest saddle, or what stands in for one, and its products may lie higher still. Its barrier is that top above the whole molecule's bound state, as it's given. No barrier was searched between that state and the gas or a path's start, so the desorption barrier is taken as the binding's size. A reaction's values are those of the site where its path was followed, and its product may lie lower at another. A table of the fastest reaction's rates takes each method's own fastest at each temperature. But on a layer each reaction's way in from the gas was followed too, and gives the top where it's the harder step. A layer's loss counts from the intact layer, with any co-reactant apart. It's that of one of the better-held molecules, so a weaker one may go sooner, and the last ones later. A method that has no value for it is given r²SCAN+rVV10's in the fates. Those and the uptakes are a freshly dosed layer's, before any co-reactant. A star marks what is bound to the surface, and ·H a molecule or ligand that has taken up a hydrogen.", "rates": {"about": "Rates are by transition-state theory, from each named method's energies on r²SCAN+rVV10's structures, with a value for each temperature. The spread is the range of the methods' logarithms. rev-vdW-DF2 and optB88-vdW are close kin, so their agreement shows little. Gases are ideal, with their translation, rigid rotation, symmetry number and spin. Calculated vibrations are r²SCAN+rVV10's harmonic ones, of the whole molecule and of the surface's light atoms that it engages. A small imaginary one counts as real, and any under 50 cm⁻¹ is raised to that. Estimated vibrations come from a rule of ours, which turns a gas's rigid motions into soft vibrations and is fitted to calculated ones, so their prefactors are only typical ones. On 919 calculated states, most of them outside that fit, it misses the free energy's thermal part by 12% on average (about 13-fold in a rate at 280 °C), and by far more with bulky ligands, so it's shifted to match a like calculated state where there is one. For a bulky precursor that is bonded or reacting on an insulator's layer, that shift instead comes from fits of ours to how tightly its structure is held, made on about 4,000 calculated states. With each face left out in turn, they miss those states' thermal part by 5% on average (about threefold in a rate at 250 °C). They're less sure in the most crowded states, and at a top that is no saddle. On a conductor's layer the same fits are used, and are less sure, since they were made on insulators. They're corrected there by half of their mean miss on the clean face, for that precursor or else for others. Every site is taken to cover 0.2 nm², to match the calculated one, to ignore its neighbours and to trap each molecule that strikes it while it's empty. Desorption follows from that by detailed balance. “At once” marks a constant over kT/h, about 10¹³ s⁻¹, where this theory fails and no spread is given. A reaction's rate is how fast an unreacted site is converted for good, if that were its only reaction. A product can fall back until its by-product leaves, or until a further step uses it up, which is assumed to take a second. Only the time that a site spends unreacted is counted, so a rate can exceed that step's. A reaction with no barrier, whose product lies below the bound molecule, is taken straight from the gas, with no wait as that molecule, so its rate is an upper limit. A layer's group that leaves as a molecule counts as lost only once it's in the gas. An H atom that splits off an arriving molecule on a metal is assumed not to return. The rate includes the wait for a molecule, so it can't exceed the collisions, and methods that all reach that limit may still differ on the barrier. Tunnelling, other conformers and a weakly bound molecule's free gliding are left out, so the spread isn't the whole error. These are single steps on an ideal face, and not rates of growth.", "celsius": [150, 250, 350], "pressures_Pa": {"precursor": 10, "inhibitor": 100, "co-reactant": 100}}, "surfaces": {"Ru(0001)": {"is": "bare Ru(0001)", "work_function_eV": {"r²SCAN+rVV10": 5.15}}, "ZrO₂": {"is": "hydroxylated monoclinic ZrO₂(-111), with 4.5 bridging OH per nm²", "note": "Every OH bridges two Zr, whereas half of those on the like face of HfO₂ are terminal, so the two differ in their sites as well as their cation.", "slab's_band_edges_from_the_vacuum_eV": {"r²SCAN+rVV10": {"highest_filled": -6.52, "lowest_empty": -2.09}, "HSE06-D3(BJ)": {"highest_filled": -7.22, "lowest_empty": -1.67}}}}, "precursor_on_the_clean_surfaces": {"Ru(0001)": {"doubts": ["Some of these results are doubtful; see the notes after them."], "whole_molecule": {"shortest_distances_Å": {"its Ru to the face's Ru": 2.56, "its C to the face's Ru": 2.14}, "its_most_stretched_bond": "Ru–C, by 114%", "bader_charge_of_the_bound_molecule_e": -0.38, "binding_energy_eV": {"r²SCAN+rVV10": -3.15, "rev-vdW-DF2": -2.7, "optB88-vdW": -2.62, "spread": "0.53 eV (17%)"}, "vibrations": "calculated", "desorption": {"log10_prefactor_per_second_at_250_C": 18.1, "log10_rate_constant_per_second": {"r²SCAN+rVV10": [-20.3, -13.0, -8.0], "rev-vdW-DF2": [-15.0, -8.6, -4.3], "optB88-vdW": [-14.0, -7.9, -3.7], "spread": [6.3, 5.1, 4.3]}}}, "fastest_reaction_by_r²SCAN+rVV10_at_250_C": {"equation": "Ru(EtCp)₂ → C₁₄H₁₇Ru* + H*, by C–H scission", "doubts": ["Its top is the highest structure on the lowest way through all that DFT's search calculated, and may be no true saddle.", "Some of these results are doubtful; see the notes after them."], "sort": "scission of one of its C–H bonds", "lengths_at_its_top_Å": {"C–H, parting": 1.44}, "bader_charge_of_the_gas's_atoms_at_its_end_e": -0.59, "vibrations": "calculated", "log10_prefactor_per_second_at_250_C": 13.0, "notes_on_the_results": {"doubts": ["An approximate top stands in for its transition state, so its rate is rough.", "On its path the molecule comes near its periodic image, so the values include that contact."]}}, "other_reactions": [{"equation": "Ru(EtCp)₂ → Ru(EtCp)* + EtCp*", "no_result": "DFT followed it, but its top, its product or its rate was unsound, so its values are left out. As calculated it wasn't clearly faster than those that are given, though it might be."}], "notes_on_the_results": {"doubts": ["The bound molecule comes within 2.3 Å of its periodic image, so its energy includes that contact.", "The bound molecule has a bond far longer than in the gas (Ru–C, by 114%), so it's only loosely called whole. Its binding, and the barriers that count from it, are those of a molecule that has already opened or partly come apart."]}}}, "inhibitor_on_the_clean_surfaces": {"Ru(0001)": {"whole_molecule": {"shortest_distances_Å": {"its C to the face's Ru": 2.18, "its O to the face's Ru": 2.11, "its H to the face's Ru": 1.83}, "its_most_stretched_bond": "C–H, by 9%", "bader_charge_of_the_bound_molecule_e": -0.6, "binding_energy_eV": {"r²SCAN+rVV10": -2.17, "rev-vdW-DF2": -1.67, "optB88-vdW": -1.52, "spread": "0.65 eV (30%)"}, "vibrations": "calculated", "desorption": {"log10_prefactor_per_second_at_250_C": 20.0, "log10_rate_constant_per_second": {"r²SCAN+rVV10": [-6.1, -1.1, 2.3], "rev-vdW-DF2": [-0.2, 3.7, 6.3], "optB88-vdW": [1.5, 5.1, 7.5], "spread": [7.6, 6.2]}}}, "fastest_reaction_by_r²SCAN+rVV10_at_250_C": {"equation": "Hacac → C₅H₇O₂* + H*, by C–H scission", "doubts": ["Some of these results are doubtful; see the notes after them."], "sort": "scission of one of its C–H bonds", "lengths_at_its_top_Å": {"C–H, parting": 1.39}, "bader_charge_of_the_gas's_atoms_at_its_end_e": -1.01, "reaction_energy_eV": {"r²SCAN+rVV10": -3.0, "rev-vdW-DF2": -2.44, "optB88-vdW": -2.28, "spread": "0.72 eV (24%)"}, "vibrations": "calculated", "notes_on_the_results": {"doubts": ["Its reaction energy is that of a lower form of the product, to which no way was calculated."]}}, "other_reactions": [{"equation": "Hacac → acac* + H*, by O–H scission", "doubts": ["Some of these results are doubtful; see the notes after them."], "r²SCAN+rVV10": {"reaction_energy_eV": -2.68}, "notes_on_the_results": {"doubts": ["Its reaction energy is that of a lower form of the product, to which no way was calculated."]}}]}, "ZrO₂": {"cell": "1.33 nm², 126 atoms before the gas, 1×1 k-points and 540 eV", "whole_molecule": {"shortest_distances_Å": {"its O to the face's Zr": 2.39, "its H to the face's O": 2.17}, "bader_charge_of_the_bound_molecule_e": 0.01, "binding_energy_eV": {"r²SCAN+rVV10": -1.27, "rev-vdW-DF2": -1.02, "optB88-vdW": -1.22, "HSE06-D3(BJ)": -1.25, "ωB97M-V": -1.34, "spread": "0.32 eV (25%)"}, "vibrations": "calculated", "desorption": {"log10_prefactor_per_second_at_250_C": 18.5, "log10_rate_constant_per_second": {"r²SCAN+rVV10": [4.6, 7.2, 9.0], "rev-vdW-DF2": [7.6, 9.7, 11.1], "optB88-vdW": [5.1, 7.7, 9.4], "HSE06-D3(BJ)": [4.8, 7.4, 9.2], "ωB97M-V": [3.7, 6.6, 8.5], "spread": [3.9, 3.1, 2.6]}}}, "fastest_reaction_by_r²SCAN+rVV10_at_250_C": {"equation": "OH* + Hacac → acac* + H₂O (one of its paths)", "sort": "condensation of its O–H with the face's O–H group", "lengths_at_its_top_Å": {"O–H, parting": 0.99, "H–O, forming": 2.07, "Zr–O, forming": 2.38}, "reaction_energy_with_the_by_product_in_the_gas_eV": {"r²SCAN+rVV10": -0.67, "rev-vdW-DF2": -0.53, "optB88-vdW": -0.72, "HSE06-D3(BJ)": -0.85, "ωB97M-V": -0.82, "spread": "0.32 eV (48%)"}, "desorption_barrier_of_the_by_product_eV": {"r²SCAN+rVV10": 0.63, "rev-vdW-DF2": 0.58, "optB88-vdW": 0.6, "HSE06-D3(BJ)": 0.59, "ωB97M-V": 0.53, "spread": "0.10 eV (16%)"}, "vibrations": "calculated and estimated", "log10_prefactor_per_second_at_250_C": 13.4}, "other_reactions": [{"equation": "Hacac → acac* + H*, by O–H scission", "doubts": ["Some of these results are doubtful; see the notes after them."], "r²SCAN+rVV10": {"reaction_energy_eV": -1.81}, "notes_on_the_results": {"doubts": ["At 250 °C its product mostly falls back.", "Its top is a saddle that a separate search of ours found, and wasn't converged again here."]}}, {"equation": "OH* + Hacac → acac* + H₂O (one of its paths)", "r²SCAN+rVV10": {"reaction_energy_with_the_by_product_in_the_gas_eV": -0.37}, "notes_on_the_results": {"doubts": ["No barrier was found."]}}]}}, "inhibitor_layers": {"Ru(0001)": {"form": "a layer of C₅H₇O₂ from Hacac, held by C–Ru and O–Ru bonds (Hacac → C₅H₇O₂* + ½ H₂)", "molecules_in_the_cell": 4, "molecules_per_nm2": 2.5, "height_Å": 4.5, "bonds_to_the_face": {"C–Ru": {"for_each_molecule": 3.0, "mean_Å": 2.25}, "O–Ru": {"for_each_molecule": 1.8, "mean_Å": 2.17}}, "share_of_the_face_hidden_from_above": 0.89, "widest_opening_from_above_Å": 1.5, "widest_opening_with_one_missing_Å": 3.9, "energy_of_adding_the_first_eV": {"r²SCAN+rVV10": -2.35, "rev-vdW-DF2": -1.91, "optB88-vdW": -1.8, "spread": "0.55 eV (23%)"}}, "ZrO₂": {"form": "a layer of C₅H₇O₂ from Hacac, held by O–Zr bonds, in place of some of the face's OH (Hacac + OH* → C₅H₇O₂* + H₂O)", "molecules_in_the_cell": 4, "molecules_per_nm2": 3.0, "height_Å": 4.0, "bonds_to_the_face": {"O–Zr": {"for_each_molecule": 2.2, "mean_Å": 2.23}}, "share_of_the_face_hidden_from_above": 0.89, "widest_opening_from_above_Å": 1.4, "widest_opening_with_one_missing_Å": 3.7, "face's_protons_left_in_the_cell": {"O–H": 2}, "energy_of_adding_the_first_eV": {"r²SCAN+rVV10": -0.98, "rev-vdW-DF2": -0.8, "optB88-vdW": -0.98, "HSE06-D3(BJ)": -1.09, "ωB97M-V": -1.12, "spread": "0.32 eV (33%)"}, "loss_by_heat": {"equation": "C₅H₇O₂* + H* → Hacac", "doubts": ["The step C₅H₇O₂* + H* → Hacac uses up a cell's 2 remaining acidic H, so by itself it can take at most 2 of its 4 molecules, and only thins the layer.", "Some of these results are doubtful; see the notes after them."], "reaction_energy_with_the_by_product_in_the_gas_eV": {"r²SCAN+rVV10": 2.38, "rev-vdW-DF2": 1.96, "optB88-vdW": 2.29, "HSE06-D3(BJ)": 2.32, "ωB97M-V": 2.67, "spread": "0.71 eV (30%)"}, "vibrations": "calculated and estimated", "log10_rate_per_molecule_per_second": {"rev-vdW-DF2": [-16.5, -10.8, -6.9], "optB88-vdW": [-18.6, -12.5, -8.3], "HSE06-D3(BJ)": [-19.6, -13.3, -9.0], "ωB97M-V": [-23.3, -16.3, -11.5]}, "notes_on_the_results": {"doubts": ["A constrained structure stands in for its transition state, so its rate is rough.", "The layer is crowded, in that its weakest molecule gains 0.6 eV less than a lone one in r²SCAN+rVV10. Any one molecule's loss can relieve that, so a fast loss may only thin the layer."]}}, "loss_by_H₂": {"equation": "C₅H₇O₂* + H₂ → Hacac + H*", "doubts": ["Some of these results are doubtful; see the notes after them."], "reaction_energy_with_the_by_product_in_the_gas_eV": {"r²SCAN+rVV10": 2.74, "rev-vdW-DF2": 2.49, "optB88-vdW": 2.85, "HSE06-D3(BJ)": 2.66, "ωB97M-V": 2.87, "spread": "0.38 eV (14%)"}, "vibrations": "calculated", "log10_rate_per_molecule_per_second": {"r²SCAN+rVV10": [-23.6, -18.1, -14.5], "rev-vdW-DF2": [-22.8, -17.6, -14.1], "optB88-vdW": [-24.7, -18.4, -14.6], "HSE06-D3(BJ)": [-22.9, -17.7, -14.2], "ωB97M-V": [-25.0, -18.7, -14.8], "spread": [2.2, 1.1, 0.7]}, "notes_on_the_results": {"doubts": ["The layer is crowded, in that its weakest molecule gains 0.6 eV less than a lone one in r²SCAN+rVV10. Any one molecule's loss can relieve that, so a fast loss may only thin the layer."]}}}}, "precursor_on_a_full_layer": {"Ru(0001)": {"cell": "1.57 nm², with 156 atoms in the slab and its layer, 2×2 k-points and a cutoff of 540 eV", "not_searched": ["The clean face's reaction Ru(EtCp)₂ → Ru(EtCp)* + EtCp* wasn't searched here."], "whole_molecule": {"shortest_distances_Å": {"its H to an inhibitor's O": 2.42}, "height_of_its_Ru_above_the_undisturbed_layer's_highest_heavy_atom_Å": 0.5, "bader_charge_of_the_bound_molecule_e": -0.01, "binding_energy_eV": {"r²SCAN+rVV10": -0.95, "rev-vdW-DF2": -0.85, "optB88-vdW": -1.17, "spread": "0.32 eV (34%)"}, "vibrations": "estimated", "desorption": {"log10_prefactor_per_second_at_250_C": 18.2, "log10_rate_constant_per_second": {"r²SCAN+rVV10": [8.3, 10.2, 11.5], "rev-vdW-DF2": [9.5, 11.2, 12.3], "optB88-vdW": [5.7, 8.1, 9.7], "spread": [3.8, 3.1, 2.6]}}}, "other_reactions": [{"equation": "[C₅H₆O₂]H* + Ru(EtCp)₂ → [C₅H₆O₂]Ru(EtCp)* + EtCpH, where the inhibitor's group is in square brackets", "r²SCAN+rVV10": {"reaction_energy_with_the_by_product_in_the_gas_eV": 2.41}}]}, "ZrO₂": {"cell": "1.33 nm², with 174 atoms in the slab and its layer, 1×1 k-points and a cutoff of 540 eV", "not_searched": ["The clean face's reaction Ru(EtCp)₂ → Ru(EtCp)* + EtCp* wasn't searched here."], "whole_molecule": {"shortest_distances_Å": {"its H to an inhibitor's H": 2.16}, "height_of_its_Ru_above_the_undisturbed_layer's_highest_heavy_atom_Å": 2.3, "bader_charge_of_the_bound_molecule_e": 0.0, "binding_energy_eV": {"r²SCAN+rVV10": -0.71, "rev-vdW-DF2": -0.61, "optB88-vdW": -0.88, "HSE06-D3(BJ)": -0.7, "spread": "0.27 eV (38%)"}, "vibrations": "estimated", "desorption": {"log10_prefactor_per_second_at_250_C": 18.2, "log10_rate_constant_per_second": {"r²SCAN+rVV10": [11.1, 12.5, "at once"], "rev-vdW-DF2": [12.3, "at once", "at once"], "optB88-vdW": [9.1, 10.9, 12.0], "HSE06-D3(BJ)": [11.2, 12.6, "at once"], "spread": [3.2, null, null]}}}}}, "comparison": {"about": "These are calculated steps on ideal slabs, and no forecast of whether or where a film grows, even where the methods agree. A rule that we built on such steps called 22 of 50 published cases of selective deposition rightly (44%), where always saying “no selectivity” gets 25. What follows comes from the same states as the rates above. The precursor's uptake is how often an empty site gains it for at least a second. Where the bound molecule stays that long, every collision is assumed to count, less any that a calculated saddle before that state turns back. Otherwise it's the collisions times the chance of its likeliest reaction that leaves its central atom there. It has a range where a product can fall back or carry that atom off, or where the whole molecule, if it ignored its neighbours, would fill most sites but leaves within a second, as the further step that uses that state up takes a second or no time. Where r²SCAN+rVV10 has a by-product leave within that second, its calculated exit is the further step, and gives no range. By our own criterion the inhibitor stays where a lone molecule takes the layer's form within 100 s at 100 Pa, and then can't return to the gas within a second. A form that loses an H to a metal, or an acidic one to a bare metallic nitride's N or a metal's adsorbed O (whose hop to the metal is assumed), stays instead unless it's over 0.2 eV uphill in free energy, with that H adsorbed or gone as H₂ at 0.1 Pa, and always where we lack the H's energy. The layer is then taken to be complete, unless heat removes one of its molecules, or takes one over the top of a scission on a metal (other than a β hydrogen's), within a second, which may only thin it, and the precursor then has no rate. Nor has it where a form that wouldn't last crosses such a top, or loses one of two fragments other than H, sooner than it returns to the gas. Otherwise, where no form stays the surface is taken to be clean, though a few molecules may still break there, and where only another form does, whose layer wasn't calculated, the precursor has no rate. A layer is full by our own cut-off on what a further molecule gains, and a missing molecule's site is as it was before the inhibitor came. Further bonds, cross-links and reactions of a molecule's leftover ligands are left out, and only a few sorts of loss were searched. A form that has given off a by-product is assumed not to return, though on a hydroxylated oxide it might, by taking a neighbouring OH's proton.", "the_inhibitor's_fate": {"Ru(0001)": {"note": "These leave out its decomposition, which has no calculated rate.", "r²SCAN+rVV10": ["stays unless it decomposes", "stays unless it decomposes", "stays unless it decomposes"], "rev-vdW-DF2": ["stays unless it decomposes", "stays unless it decomposes", "stays but may not fill its layer"], "optB88-vdW": ["stays unless it decomposes", "stays unless it decomposes", "stays but may not fill its layer"]}, "ZrO₂": {"r²SCAN+rVV10": ["stays", "stays", "stays"], "rev-vdW-DF2": ["stays", "stays", "stays"], "optB88-vdW": ["stays", "stays", "stays"], "HSE06-D3(BJ)": ["stays", "stays", "stays"], "ωB97M-V": ["stays", "stays", "stays"]}}, "log10_of_the_precursor's_uptake_on_Ru(0001)_over_that_on_ZrO₂": {"without the inhibitor": {"r²SCAN+rVV10": [15.7, 13.8, 12.5], "rev-vdW-DF2": [16.9, 14.8, 13.3], "optB88-vdW": [12.7, 11.4, 10.4], "spread": [4.2, 3.4, 2.9]}}, "at_250_C": {"the inhibitor": "By r²SCAN+rVV10, on Ru(0001) the inhibitor stays unless it decomposes, and on ZrO₂ it stays. On Ru(0001) no rate is given for the layer's loss by heat or H₂. The film's own surface is like Ru(0001), so in this model further doses of the inhibitor would fare on the film as they do there.", "without the inhibitor": "By r²SCAN+rVV10, on Ru(0001) the precursor binds by 3.2 eV and stays, and is assumed to be taken up at every collision, which is an upper limit, as any barrier on its way in is left out. On Ru(0001) its bound state already has a bond far longer than in the gas, and so is partly reacted. On ZrO₂ the precursor is taken up by reacting (O–H* + Ru(EtCp)₂ → O–Ru(EtCp)* + EtCpH), at about 10^-10 s⁻¹. On ZrO₂ part of that reaction's way has no calculated top, so the rate may be too high. Its calculated uptake is at least tenfold faster on Ru(0001) by all 3 methods."}}, "run_times": {"about": "Measured hours of all the calculations that this pair draws on, most of which other records share. A card is a GPU.", "programs": ["dft", "dft", "PET-MAD-S 1.6.0", "simple-dftd3 1.7"], "r²SCAN+rVV10": {"core_hours": 2214.41, "card_hours": 0.26}, "rev-vdW-DF2": {"core_hours": 231.84}, "optB88-vdW": {"core_hours": 240.28}, "HSE06-D3(BJ)": {"core_hours": 15.28, "card_hours": 0.31}, "ωB97M-V": {"core_hours": 44.17, "card_hours": 0.7}, "searches, and other runs": {"core_hours": 917.82, "card_hours": 0.35}}}